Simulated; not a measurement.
{"formula": "CsCaHgBr5", "space_group": "C2/c", "property": "relaxed structure and formation energy", "method": {"name": "r²SCAN+rVV10", "program": "dft"}, "notes": ["A learned potential took the relaxation's first steps, and DFT finished it. No distortion of lower symmetry was looked for, except any that an order of spins or orbitals brings, so the crystal may be unstable against one.", "The values with spin–orbit coupling rest on a further run, with no atom moved. All the others leave it out.", "The hull is built from a list of measured and predicted phases of these elements, in the same method. Most of those were relaxed by a learned potential and then loosely by DFT, which in a few left the potential's cell as it was.", "A label such as Br1 counts that element's sites, in the structure's order.", "The formation energy is relative to bcc Cs, fcc Ca, solid Hg and solid Br₂.", "Our list of phases has no other structure of this formula, so none was compared.", "The gap of a halide in r²SCAN+rVV10 is typically 25 to 35% too narrow, by our tests.", "With spin–orbit coupling a gap in r²SCAN+rVV10 is usually too narrow, so it needn't be nearer the real one than the gap without."], "values": {"formation_energy_eV_per_atom": -1.566, "energy_above_hull_meV_per_atom": 48, "cohesive_energy_eV_per_atom": 2.96, "band_gap_eV": 2.84, "gap_is_direct": true, "least_direct_gap_eV": 2.84, "density_g_per_cm3": 4.35, "volume_Å3_per_atom": 36.88, "magnetic_order": "none", "formation_energy_with_spin_orbit_eV_per_atom": -1.563, "band_gap_with_spin_orbit_eV": 2.72, "least_direct_gap_with_spin_orbit_eV": 2.72, "dimensions_of_bonding": 3, "is_polar": false, "nearest_neighbours_Å": {"Hg–Br": 2.63, "Ca–Br": 2.77, "Cs–Br": 3.51}, "neighbours": {"Cs": "9 Br at 3.51 to 4.19 Å", "Ca": "6 Br (2 at 2.77, 2 at 2.92 and 2 at 2.96 Å) [CaBr₆ octahedron, angles 83 to 97°]", "Hg": "4 Br (2 at 2.63 and 2 at 2.68 Å) [HgBr₄ tetrahedron, angles 95 to 119°]", "Br1": "2 Ca at 2.77 Å (140° apart) and 1 Cs at 3.53 Å", "Br2": "1 Hg at 2.63 Å, 1 Ca at 2.92 Å and 2 Cs at 3.51 and 3.83 Å", "Br3": "1 Hg at 2.68 Å, 1 Ca at 2.96 Å and 2 Cs at 3.62 and 4.19 Å"}, "lowest_mixture_of_other_formulas": [{"formula": "CsCaBr3", "space_group": "I4/mcm", "share_of_atoms": 0.625, "formation_energy_eV_per_atom": -2.256, "structure_is_by_analogy": true}, {"formula": "HgBr2", "space_group": "Cmc2_1", "share_of_atoms": 0.375, "formation_energy_eV_per_atom": -0.542, "structure_is_from": "the Materials Project"}], "energy_above_that_mixture_meV_per_atom": 48}, "structure": {"cell": {"a": 9.532, "b": 12.741, "c": 10.418, "beta": 111.11}, "sites": [["Cs", "4e", 0, 0.3524, 0.25], ["Ca", "4a", 0, 0, 0], ["Hg", "4e", 0, 0.6856, 0.25], ["Br", "4e", 0, 0.0751, 0.25], ["Br", "8f", 0.1162, 0.2092, 0.5954], ["Br", "8f", 0.1915, 0.4261, 0.9568]], "relaxed_in": "r²SCAN+rVV10", "before_relaxation": {"source": "a calculated one from the Alexandria database", "space_group": "C2/c", "cell": {"a": 9.899, "b": 13.244, "c": 10.718, "beta": 113.01}, "sites": [["Cs", "4e", 0, 0.341, 0.25], ["Ca", "4a", 0, 0, 0], ["Hg", "4e", 0, 0.6864, 0.25], ["Br", "4e", 0, 0.0685, 0.25], ["Br", "8f", 0.1065, 0.2065, 0.5971], ["Br", "8f", 0.1917, 0.4348, 0.9413]]}}, "notes_on_the_results": {"notes": ["Through its 6 Br, Ca shares corners with 2 Ca (Ca–Br–Ca 140°) and 4 Hg. Through its 4 Br, Hg shares corners with 4 Ca. That count leaves out Cs.", "No moments survive from a start with parallel spins.", "The band gap is direct, at Γ."], "on_the_method": {"known_error": "On compounds with a large volume per atom in our tests, it missed measured formation enthalpies by 0.06 eV per atom and volumes by 1.7% on average. Its competing phases and elements may have used any of our builds. Put on one zero, their energies agreed within 0.13 meV per atom in nine of ten, but about one magnetic run in fifty ended in another state."}}, "run_times": {"relaxation_and_ground_state": ["The learned potential PET-MAD, first guess at the structure, which DFT may not use (16 atoms): 11 s on 4 vCPUs (Intel Xeon).", "r²SCAN+rVV10 single point (16 atoms, 18 k-points, spin-polarised): 12 s on 16 vCPUs (Intel Xeon).", "r²SCAN+rVV10 single point (16 atoms, 12 k-points): 14 s on 4 vCPUs (Intel Xeon).", "r²SCAN+rVV10 relaxation, 2 runs (16 atoms): 11 s (18 k-points, 8 steps) and 11 s (84 k-points, 2 steps) on 16 vCPUs (AMD EPYC).", "r²SCAN+rVV10 single point with band energies (16 atoms, 18 k-points, bands at 54 k-points): 22 s on 16 vCPUs (Intel Xeon).", "r²SCAN+rVV10 single point with band energies (16 atoms, 18 k-points, bands at 5 k-points): 16 s on 4 vCPUs (Intel Xeon).", "r²SCAN+rVV10+SOC single point with band energies, 2 runs (16 atoms, 12 k-points): 11 s (bands at 11 k-points) and 47 s (with a search for the band edges over many further k-points) on 16 vCPUs.", "Together these used 33 vCPU-minutes."]}}